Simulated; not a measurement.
{"formula": "Li4Ca(BO3)2", "space_group": "Pnnm", "property": "Seebeck coefficient against doping and temperature", "of": {"carriers": "electrons"}, "method": {"name": "Boltzmann equation at a constant relaxation time, on r²SCAN's bands with spin–orbit coupling", "program": "The DFT code and BoltzTraP2 26.3.1", "known_error": "In our only tests with gaps over 1 eV in r²SCAN, on three oxides and TiCoSb, whose gaps reach 2.2 eV, it fell short of all 14 measured coefficients, typically by a third. Our checks add no k-points between the lines that a note describes, so a value can occasionally be off by several times what they show, above all where many bands cross near an edge, as in a supercell."}, "notes": ["Each mass is that of one parabolic band with as many electrons and the same conductivity or Seebeck coefficient.", "The values without an axis are for grains of all orientations side by side.", "While one sign of carrier conducts, the coefficient depends on how the relaxation time changes with energy, and not on its length. The second set of values has scattering in proportion to the density of states, which in doped crystals missed measurements by more, nearly always falling short, and sometimes had the wrong sign.", "The highest power factor is sought among the dopings of 10¹⁷ to 10²¹ per cm³ that give the coefficient the carriers' own sign, and leave the Fermi level within 0.5 eV of the gap.", "Doping only moves the Fermi level in the static crystal's bands, which is crude at 10²¹ per cm³. Phonon drag and polarons are left out, and whether the crystal can be so doped or so heated isn't calculated.", "The remaining notes are on the crystal's structure and ground state.", "The gap in r²SCAN is typically 20 to 30% too narrow, by our tests."], "values": {"net_doping_per_cm3": [1e+18, 1e+19, 1e+20, 1e+21], "seebeck_coefficient_microvolt_per_K": {"300 K": [-438, -245, -87, -22], "600 K": [-529, -332, -152, -42], "900 K": [-583, -386, -198, -61]}, "seebeck_coefficient_with_scattering_by_density_of_states_microvolt_per_K": {"300 K": [-392, -202, -58, -10], "600 K": [-480, -284, -110, -16], "900 K": [-531, -334, -150, -23]}, "seebeck_coefficient_by_axis_microvolt_per_K": {"a": {"300 K": [-437, -244, -86, -23], "600 K": [-528, -331, -150, -40], "900 K": [-582, -384, -196, -56]}, "b": {"300 K": [-437, -244, -86, -19], "600 K": [-527, -330, -149, -38], "900 K": [-580, -382, -194, -54]}, "c": {"300 K": [-439, -246, -88, -23], "600 K": [-531, -334, -154, -45], "900 K": [-586, -389, -201, -67]}}, "conductivity_over_relaxation_time_1e18_per_ohm_m_s": {"300 K": [0.044, 0.44, 4.3, 36], "600 K": [0.043, 0.43, 4.2, 35], "900 K": [0.041, 0.41, 4.0, 34]}, "conductivity_over_relaxation_time_by_axis_1e18_per_ohm_m_s": {"a": {"300 K": [0.035, 0.35, 3.4, 29], "600 K": [0.034, 0.34, 3.3, 28], "900 K": [0.033, 0.33, 3.2, 27]}, "b": {"300 K": [0.034, 0.34, 3.3, 24], "600 K": [0.033, 0.33, 3.1, 24], "900 K": [0.031, 0.31, 3.0, 24]}, "c": {"300 K": [0.063, 0.63, 6.2, 55], "600 K": [0.062, 0.62, 6.1, 54], "900 K": [0.06, 0.6, 5.9, 53]}}, "fermi_level_above_the_conduction_band_bottom_eV": {"300 K": [-0.07, 0.0, 0.11, 0.49], "600 K": [-0.19, -0.07, 0.09, 0.48], "900 K": [-0.33, -0.15, 0.06, 0.47]}, "conductivity_mass_in_electron_masses": {"300 K": [0.64, 0.64, 0.66, 0.78], "600 K": [0.66, 0.66, 0.68, 0.79], "900 K": [0.68, 0.68, 0.7, 0.82]}, "seebeck_mass_in_electron_masses": {"300 K": [0.65, 0.65, 0.66, 0.73], "600 K": [0.66, 0.66, 0.67, 0.7], "900 K": [0.67, 0.67, 0.68, 0.69]}, "highest_power_factor_over_relaxation_time_1e10_W_per_m_K2_s": {"300 K": 3.5, "600 K": 9.6, "900 K": 18}, "doping_at_that_power_factor_per_cm3": {"300 K": 5e+19, "600 K": 1e+20, "900 K": 3e+20}, "seebeck_coefficient_at_that_power_factor_microvolt_per_K": {"300 K": -129, "600 K": -134, "900 K": -134}, "gap_of_these_bands_eV": 5.52}, "structure": {"cell": {"a": 8.055, "b": 9.211, "c": 3.464}, "sites": [["Li", "4g", 0.169, 0.4523, 0], ["Li", "4g", 0.4854, 0.8019, 0], ["Ca", "2a", 0, 0, 0], ["B", "4g", 0.2274, 0.7098, 0], ["O", "4g", 0.0711, 0.6499, 0], ["O", "4g", 0.2526, 0.8584, 0], ["O", "4g", 0.3647, 0.6188, 0]], "relaxed_in": "r²SCAN", "starting_structure": "a calculated one from the Materials Project"}, "ground_state": {"method": "r²SCAN", "program": "dft", "energy_above_hull_meV_per_atom": 0, "magnetic_order": "none"}, "notes_on_the_results": {"notes": ["The bands have a gap of 5.52 eV, against a gap of 5.52 eV without spin–orbit coupling.", "Within 0.3 eV of their bottom, the conduction bands have minima at Γ (one valley).", "The sums count the calculated bands' states within 1.2 eV of the band edges, with BoltzTraP2's limit on the Fermi function's argument (fd._FD_XMAX) set to 60. For the second set, our script finds the mean squared velocity at each energy in bins of 0.005 meV, on up to eight randomly shifted k-meshes.", "BoltzTraP2 interpolated the bands from 470 k-points that symmetry leaves distinct, and misses further points near the edges by about 1 meV. The crystal's lattice planes lie up to 9.2 Å apart, so each k-point near a band edge was put on a line of 12 across the zone, at right angles to those planes. As a check, the sums were repeated with lines of half as many, and with a Fourier series that is smoother from one line to the next, each time with other random shifts. That changes the given tables of Seebeck coefficients and conductivities by 5% or less, with a coefficient's size taken as at least 86 μV/K and at most 500."]}, "run_times": {"this_property": ["r²SCAN+SOC single point with band energies, 3 runs (26 atoms, 40 k-points): from 16 s (bands at 36 k-points) to 78 s (bands at 130 k-points) on 16 vCPUs (Intel Xeon), summing to 2.0 min.", "r²SCAN+SOC single point with band energies, 2 runs (26 atoms, 40 k-points): 1.8 min (bands at 149 k-points) and 4.2 min (bands at 150 k-points) on 16 vCPUs (Intel Xeon).", "BoltzTraP2, band interpolation and Boltzmann transport, 3 runs (26 atoms, 18 bands): from 36 s (288 irreducible k-points) to 44 s (470 irreducible k-points) on 4 vCPUs (AMD EPYC), summing to 2.0 min.", "BoltzTraP2, band interpolation and search for valleys (26 atoms, 18 bands, 177 irreducible k-points): 2 s on 4 vCPUs (AMD EPYC).", "Together these used 2.3 vCPU-hours."]}}